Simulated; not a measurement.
{"formula": "TlGaTe2", "space_group": "I4/mcm", "property": "relaxed structure and ground state", "method": {"name": "LAK", "program": "VASP 6.6.1", "in_general": "The crystal is relaxed with density functional theory in VASP, a plane-wave PAW code, using LAK, a meta-GGA functional, with spin. DFT starts from a learned potential's guess (PET-MAD or PET-OMat) where that lies near the starting structure, and from the starting structure too where the guess goes far. A few collinear magnetic orders are tried wherever a moment survives, and the relaxation keeps the starting symmetry unless such an order lowers it. All this is at 0 K, for perfectly ordered crystals, without zero-point energy, spin–orbit coupling, a Hubbard U or long-range dispersion forces. VASP gives the energies, forces and stresses, and our own optimiser moves the atoms and the cell, with the stress corrected for the finite cutoff.", "caveats": ["Spin–orbit coupling, which is left out, may narrow this gap. In our tests on 202 insulators with thallium, pooled over methods from PBE and r²SCAN to hybrids and G₀W₀, it took 0.15 eV off the gap in the median, and up to 1.0."]}, "structure": {"cell": {"a": 8.897, "c": 7.078}, "sites": [["Tl", "4a", 0, 0, 0.25], ["Ga", "4b", 0, 0.5, 0.25], ["Te", "8h", 0.1613, 0.6613, 0]], "relaxed_in": "LAK", "starting_structure": "a measured one from the Crystallography Open Database", "before_relaxation": {"space_group": "I4/mcm", "cell": {"a": 8.429, "c": 6.865}, "sites": [["Tl", "4a", 0, 0, 0.25], ["Ga", "4b", 0, 0.5, 0.25], ["Te", "8h", 0.17, 0.67, 0]]}}, "values": {"volume_Å3_per_atom": 35.02, "density_g_per_cm3": 6.28, "formation_energy_eV_per_atom": -0.474, "band_gap_eV": 1.2, "least_direct_gap_eV": 1.22, "magnetic_order": "none"}, "measured": ["Measured at an unlisted temperature: a = 8.429 Å and c = 6.865 Å (Müller et al., Zeitschrift für anorganische und allgemeine Chemie 398, 207, 1973; COD 1527851). The relaxed volume is 14.9% larger. In the measured cell, the relaxed fractional coordinates put every atom within 0.11 Å of its measured place."], "notes_on_the_results": {"notes": ["Relaxed TlGaTe₂: space group I4/mcm, 8 atoms in the primitive cell, 35.02 Å³ per atom, 6.28 g/cm³", "Neighbours: Tl has 2 Tl at 3.54 Å (180° apart). Ga has 4 Te at 2.69 Å [GaTe₄ tetrahedron, angles 98 to 116°]. Te has 2 Ga at 2.69 Å (82° apart). The shortest Ga–Ga distance is 3.54 Å.", "The strongest bonds, judged by their lengths, form chains, and the shortest contact between those is Tl–Te at 3.78 Å.", "Formation energy: −0.474 eV per atom, from hcp Tl (space group P6_3/mmc), α-Ga (space group Cmce) and trigonal Te (space group P3_121).", "Magnetism: no moments survive from a start with parallel spins.", "Band gap (LAK): 1.20 eV, indirect, from a point near k = (0.33, 0.33, 0) to the zone-boundary point k = (1, 0, 0). The least direct gap is 1.22 eV, at the zone-boundary point k = (1, 0, 0). Spin–orbit coupling, which is left out, may narrow this gap. In our tests on 202 insulators with thallium, pooled over methods from PBE and r²SCAN to hybrids and G₀W₀, it took 0.15 eV off the gap in the median, and up to 1.0. Here k is in the reciprocal axes of the conventional cell."]}, "run_times": {"this_calculation": ["VASP, LAK single point (8 atoms, 3×3×3 k-mesh, spin-polarised, light settings): 4.7 min on 4 vCPUs (AMD EPYC).", "The learned potential PET-OMat, finite-difference Hessian to precondition DFT's relaxation, 2 runs (8 atoms): 9 to 10 s each on 4 vCPUs (AMD EPYC).", "VASP, LAK relaxation (8 atoms, 3×3×3 k-mesh, 5 steps): 11 min on 4 vCPUs (AMD EPYC).", "VASP, LAK relaxation (8 atoms, 96 k-points, 3 steps): 6.0 min on 16 vCPUs (AMD EPYC).", "VASP, LAK single point with band energies (8 atoms, 32 k-points, bands at 53 k-points): 12 min on 4 vCPUs (AMD EPYC).", "Together these used 3.5 vCPU-hours."]}}